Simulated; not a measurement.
{"formula": "Tl3HfF7", "space_group": "R3m", "property": "band gap", "method": {"name": "HSE06, without phonons or spin–orbit coupling, but for the values that name the coupling", "program": "dft"}, "notes": ["The change that spin–orbit coupling makes to the gap is from HSE06 made self-consistent with it.", "In our tests on five halides of Tl or Pb, HSE06's gap with the coupling was 0.4 to 1.0 eV narrower than the measured one.", "Coordinates of k are in the reciprocal axes of the conventional cell."], "values": {"band_gap_eV": 4.31, "gap_type": "indirect", "valence_top_at": "zone-boundary point k = (0.5, 0, 0.5)", "conduction_bottom_at": "zone-boundary point k = (0, 0, 1.5)", "least_direct_gap_eV": 4.56, "least_direct_gap_at": "zone-boundary point k = (0, 0, 1.5)", "band_gap_with_spin_orbit_eV": 4.19, "least_direct_gap_with_spin_orbit_eV": 4.43}, "structure": {"cell": {"a": 8.084, "c": 10.962}, "sites": [["Tl", "9b", 0.1565, 0.8435, 0], ["Hf", "3a", 0, 0, 0.6276], ["F", "3a", 0, 0, 0.4335], ["F", "9b", 0.113, 0.887, 0.7451], ["F", "9b", 0.1909, 0.8091, 0.2421]], "relaxed_in": "r²SCAN", "starting_structure": "a calculated one from the Alexandria database"}, "ground_state": {"method": "r²SCAN", "program": "dft", "energy_above_hull_meV_per_atom": 2, "band_gap_eV": 3.68, "band_gap_with_spin_orbit_eV": 3.55, "magnetic_order": "none"}, "notes_on_the_results": {"on_the_method": {"known_error": "In our tests on ten ionic halides to which it gave 4 to 6 eV, HSE06 was 1.1 to 2.6 eV narrower than the measured band gap."}}, "run_times": {"this_property": ["HSE06 single point (11 atoms, 32 k-points): 10 s on 16 vCPUs (AMD EPYC).", "HSE06 single point with band energies (11 atoms, 3×3×3 k-mesh, bands at 2 k-points): 15 s on 16 vCPUs (AMD EPYC).", "HSE06+SOC single point with band energies (11 atoms, 3×3×3 k-mesh, bands at 2 k-points): 1.9 min on 16 vCPUs (AMD EPYC).", "Together these used 38 vCPU-minutes."]}}